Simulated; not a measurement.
{"property": "migration barrier, by several methods", "host": "ZnS", "host_structure": "zinc-blende", "defect": "interstitial B", "charge": 3, "unpaired_electrons": 0, "definition": "The highest point of the lowest path that was found on which the guest can travel without end in at least one direction, counted from the defect's lowest form (a form is a relaxed local minimum), at a fixed charge and spin. As for diffusion in equilibrium, the path needn't pass through that form, though a guest that starts there has to get out of it first. The guest may take a host atom's site while that atom stays beside it (within 3.3 Å for the lowest form, unless the path has a lower one, and about 4.7 Å on the way, or 0.3 Å more in the larger cell). It leaves out the energy to form the defect, and any trapping at others. That path is r²SCAN's, for travel in all three dimensions. A rough first look in r²SCAN tried the charges +3, +1 and −1. This one was taken as the lowest of those over part of the gap. It needn't be the stable one at a given Fermi level.", "in_every_method": "The structures are r²SCAN's, in fixed supercells on the host's r²SCAN lattice, and the other methods' values are at those. A method shares the doubts of those that it builds on. There is no zero-point, thermal or spin–orbit term, and the two functionals have no added dispersion term. The values are for supercells with no spin polarisation, and a state with opposite moments on two parts of the defect can be lower. A charged cell has a uniform background, and no correction, which would nearly cancel in a barrier.", "check_against_measurements": "Only the two functionals were set against measurements of anything like this defect. The search can miss a lower form or path, which no later method would mend, and a measured barrier can include trapping or be along a harder direction.", "methods": [{"method": "r²SCAN", "program": "dft", "how": "Plane-wave PAW DFT, on the host's r²SCAN lattice, with the supercell fixed and all atoms free. Forms were relaxed from many starts and joined by climbing-image elastic bands, in r²SCAN at 420 eV, in 64 sites with 2×2×2 k-points. The search then went on from its low forms and hops in 216 sites with one mean-value k-point. In all it took 128 relaxations and 72 bands in r²SCAN. r²SCAN's barrier is from single points on the deciding structures, at 520 eV with 2×2×2 k-points. Those runs were made earlier, and aren't among the times below.", "known_error": "It missed 10 loosely measured barriers of interstitials, most in nitrides, by 0.43 eV on average (at worst 1.15 too low).", "barrier_eV": 1.17}, {"method": "HSE06", "program": "dft", "how": "r²SCAN's value, plus the change from r²SCAN to HSE06 in self-consistent single points, in 64 sites at 520 eV with 2×2×2 k-points.", "known_error": "With its own structures it did about as well as r²SCAN on those.", "barrier_eV": 1.3}, {"method": "RPA+ on r²SCAN's orbitals", "program": "dft", "how": "r²SCAN's value, plus the change from r²SCAN to exact exchange with random-phase correlation and a local short-range correction, evaluated once on r²SCAN's orbitals. That is for the whole cell of 64 sites at 500 eV, without the cores' correlation, at the one k-point (½, ½, 0).", "known_error": "It wasn't checked on this sort of defect, and was no nearer than r²SCAN to other guests' measured barriers. Another k-point moved its change by up to 0.24 eV in a test with a small gap, and by 0.03 or less in four others.", "barrier_eV": 1.1, "each_run_with_its_scf": ["16.0 minutes on 32 vCPUs, with 18 GiB", "15.2 minutes on 32 vCPUs, with 18 GiB"]}, {"method": "RPA+ on HSE06's orbitals", "program": "dft", "how": "HSE06's value, plus the change from HSE06 to exact exchange with random-phase correlation and a local short-range correction, evaluated once on HSE06's orbitals. That is for the whole cell of 64 sites at 500 eV, without the cores' correlation, at the one k-point (½, ½, 0).", "known_error": "It wasn't checked on this sort of defect, and was no nearer than r²SCAN to other guests' measured barriers. Other k-points moved its change by up to 0.05 eV in five hops in Si and Ge.", "barrier_eV": 1.11, "each_run_with_its_scf": ["17.7 minutes on 32 vCPUs, with 23 GiB", "20.2 minutes on 32 vCPUs, with 23 GiB"]}, {"method": "CCSD(T) embedded in RPA+", "program": "dft", "how": "The value in RPA+ on HSE06's orbitals, plus the change when coupled cluster with singles, doubles and perturbative triples replaces it for 66 electrons on and around 1 B, 1 Zn and 7 S, in the same cell and at the same k-point. It keeps about 8 to 11 virtual natural orbitals for each occupied one, with an MP2 correction for more. The rest of the crystal stays in RPA+.", "known_error": "It wasn't checked on this sort of defect, and was no nearer than r²SCAN to other guests' measured barriers. A larger region or more virtual orbitals moved it by up to 0.03 eV in five simple closed-shell hops.", "barrier_eV": 1.14, "each_run_with_its_scf_and_rpa": ["65.1 minutes on 32 vCPUs, with 39 GiB", "54.4 minutes on 32 vCPUs, with 39 GiB"]}], "warnings_in_those_runs": {"correlation_precision": "With these settings, the correlated method runs partly below double precision."}, "structures": {"about": "r²SCAN's places in the smaller cell, in Å, of the atoms near the change, at the minimum and then at the saddle, where like atoms are paired by nearness. The saddle needn't lie beside the minimum, so the arrows needn't show a single hop, and an atom's periodic image may be nearer to the guest than the place that is shown. A star marks CCSD(T)'s region.", "unit_cell_ang": [[5.389, 0.0, 0.0], [0.0, 5.389, 0.0], [0.0, 0.0, 5.389]], "supercell_ang": [[0.0, -10.778, 0.0], [-10.778, 0.0, 0.0], [0.0, 0.0, -10.778]], "atoms": ["B* 0.00 0.00 0.00 → 0.33 -1.40 -0.33", "Zn* 0.38 -2.67 -0.38 → 0.36 -4.66 -0.36", "S* 1.45 -0.80 0.80 → 1.54 -1.04 0.84", "S* -0.80 -0.80 -1.45 → -0.84 -1.04 -1.54", "S* -0.80 1.45 0.80 → -1.01 1.77 1.00", "S* 1.75 -3.75 -1.75 → 1.80 -3.71 -1.80", "S* -1.03 -3.73 1.03 → -1.06 -3.67 1.06", "S* -1.01 -6.39 -1.70 → -0.96 -6.28 -1.67", "S* 1.70 -6.39 1.00 → 1.67 -6.28 0.96", "Zn -2.67 0.38 -0.38 → -2.41 0.46 -0.24", "Zn 0.38 0.38 2.67 → 0.24 0.46 2.41", "Zn 0.36 -5.08 -3.05 → 0.44 -5.04 -3.22", "Zn 3.05 -5.08 -0.35 → 3.21 -5.04 -0.44", "Zn -2.33 -5.07 -0.36 → -2.49 -5.03 -0.28", "Zn 0.35 -5.06 2.33 → 0.28 -5.03 2.49", "Zn 0.48 -7.63 -0.48 → 0.35 -7.75 -0.35", "S 1.79 1.80 -1.80 → 1.71 1.77 -1.72", "Zn 3.14 0.48 -0.48 → 3.11 0.46 -0.47", "Zn 0.48 0.48 -3.15 → 0.47 0.46 -3.12"]}, "run_times": ["r²SCAN single point, in the DFT code, 2 runs (65 atoms): 14 to 17 s each on 16 vCPUs (AMD EPYC, Intel Xeon).", "HSE06 single point, in the DFT code, 2 runs (65 atoms): 98 to 114 s each on 16 vCPUs (AMD EPYC, Intel Xeon).", "RPA+ single point on r²SCAN's orbitals, in the DFT code, 2 runs (65 atoms): 914 to 962 s each on 32 vCPUs (AMD EPYC).", "RPA+ single point on HSE06's orbitals, in the DFT code, 2 runs (65 atoms): 1,065 to 1,213 s each on 32 vCPUs (AMD EPYC).", "CCSD(T) within RPA+ single point on HSE06's orbitals, in the DFT code, 2 runs (65 atoms): 3,263 to 3,907 s each on 32 vCPUs (AMD EPYC)."]}